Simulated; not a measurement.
{"material": "amorphous SiO₂/largely crystalline HfO₂ with an oxide layer of 75% Ce and 25% Sr", "family": "dipole layers between amorphous silica and largely crystalline hafnia", "design": {"dopant": "Sr", "codopant": "Ce", "share": 75}, "added_cations_1e14_per_cm2": {"Ce": 5.44, "Sr": 1.81}, "method": "Learned potentials made this structure. NEP89 quenched the two films, and PET-MAD relaxed them, and then, with every mass set to 25 u, melted the middle of the stack at 5000 K, held it at 3200 K for 4.5 ps, cooled it to 1400 K in 9 ps and then to 100 K, and relaxed it. r²SCAN at 500 eV (PAW, Γ point, dipole correction) then relaxed it for up to 12 steps, towards 0.12 eV/Å. Atoms tagged 0 stayed where the potentials put them, and those tagged 2 moved as one body. The undoped stacks' and crystalline oxides' values were calculated beforehand in the DFT code, with the same PAW files. A threshold shift is the vacuum step of a blank, which is the same stack with a layer of HfO₂, less this stack's.", "check_against_measurements": "This method missed its check: for six elements, differences between mean shifts were 0.32 V off, where 0.25 was allowed and predicting no change gives 0.44. That supports a large change's direction, and not its size. The other quantities are unchecked. No measured shift was compared for Ce. Measured with Sr alone, in other stacks: the most negative of five caps of unknown dose (Kirsch et al., Applied Physics Letters, 2008), whose shifts were 0.25 to 0.6 V in size (Sivasubramani et al., VLSI Symposium 2007).", "limits": "There is no silicon channel, gate metal or fixed charge, and the layer was put at the interface by hand. The potentials have no explicit long-range electrostatics. PET-MAD's energies favour large dipoles more than r²SCAN's do, so it probably exaggerates differences between layers. The slab's free faces can set its gap. The melt's height is fixed by an assumed volume for each oxide, which the added thickness mostly repeats.", "note": "This is one small glass. Its step scatters from glass to glass by 0.6 to 1.2 V, depending on the layer, so only the mean of many is a prediction. A state's shares are as the DFT code divides it among the atoms, and another division would give other shares.", "zero_of_the_shifts": "The blank only adds HfO₂ to HfO₂, which should shift nothing, yet its vacuum step lies 0.26 ± 0.05 V from that of the stack with no layer, for an unknown cause. So the zero of these shifts is unsure by about that much, and those from the blank were mostly more negative than the measured ones.", "threshold_shift_of_all_cells_V": {"mean": -0.599, "standard_error": 0.063, "cells": 122, "mean_from_the_stack_with_no_layer": -0.347}, "left_out_of_the_mean_because": "the gap was under 0.2 eV", "r2SCAN": {"vacuum_step_hafnia_less_silica_eV": 0.279, "slab_gap_eV": 0.186, "highest_filled_state_shares": {"Si": 0.0, "O": 0.95, "Hf": 0.05, "Ce": 0.0, "Sr": 0.0}, "lowest_empty_state_shares": {"Si": 0.0, "O": 0.02, "Hf": 0.0, "Ce": 0.97, "Sr": 0.0}, "threshold_shift_V": -1.807, "largest_force_left_eV_per_angstrom": 0.099, "dopants": {"Ce": {"effective_coordination_number": 4.94, "oxygen_bond_angstrom": 2.214, "share_of_its_oxygens_on_Si": 0.46, "share_of_its_oxygens_on_Hf": 0.54}, "Sr": {"effective_coordination_number": 5.02, "oxygen_bond_angstrom": 2.521, "share_of_its_oxygens_on_Si": 0.73, "share_of_its_oxygens_on_Hf": 0.0}}, "Si_O_Si_bridges": 40, "oxygens_on_one_Si": 16, "O_O_bonds": 0}, "structure_from_the_learned_potentials": {"cell_angstrom": [10.5, 10.5, 30.0], "elements": "Si O O O O O O O O O Si O Si O O Si Si Si O O O O Si O O O O O Si O O Si O O O Si Si O O O O O O O O Si O Si O O Si Si Si O Si Si Si Si O O Si O O Si O O O Si O O Si O O O Hf Hf Hf O O Hf Hf O O O O Hf O O O Hf O O Hf O O O Hf O O Hf Hf Hf O Hf O O O O Hf O Hf O O O Hf Hf O O O O Hf O Hf O Hf O O O O Hf O O O O O O O Hf O O O O Hf Hf Ce Sr O O O O O O O Ce Ce O O O Ce Sr O O Ce O O Ce", "tags": "1011111110001011000010010010010011111100010010001011111110001100110001112112111111112222111212121212212112212222211121222121221212221121112112221111111111111111111111", "positions_angstrom": [[9.876, 6.647, 10.524], [1.604, 3.578, 8.881], [8.947, 1.664, 9.885], [2.963, 2.777, 13.875], [10.274, 5.075, 10.281], [7.846, 9.791, 10.113], [9.759, 2.666, 17.112], [6.033, 4.595, 10.434], [5.588, 9.107, 12.021], [5.848, 6.997, 9.244], [1.526, 3.075, 7.348], [8.261, 9.441, 5.617], [8.262, 2.02, 11.305], [1.726, 1.472, 7.283], [7.461, 8.871, 15.969], [1.258, 4.398, 10.237], [8.939, 3.014, 6.263], [4.393, 4.19, 7.29], [9.164, 0.213, 7.74], [5.529, 4.785, 6.232], [4.245, 3.149, 11.563], [5.599, 0.946, 6.446], [9.341, 0.075, 6.123], [5.914, 5.772, 17.194], [7.541, 5.536, 7.802], [2.897, 3.779, 6.685], [0.138, 5.786, 14.465], [0.413, 10.182, 5.861], [8.28, 0.438, 9.061], [0.216, 7.69, 9.569], [4.138, 5.215, 8.523], [7.196, 8.347, 6.249], [6.649, 2.194, 11.184], [0.595, 1.294, 12.749], [0.894, 10.107, 10.65], [2.791, 6.86, 11.083], [1.288, 8.9, 9.623], [9.936, 7.232, 12.009], [1.435, 9.415, 8.101], [3.192, 10.084, 6.212], [8.231, 4.339, 5.56], [9.794, 2.816, 14.476], [5.116, 2.912, 7.986], [6.744, 0.899, 8.776], [8.318, 6.783, 10.043], [7.1, 5.345, 6.242], [7.702, 2.66, 7.287], [7.386, 6.855, 8.745], [2.696, 8.291, 10.263], [7.171, 6.848, 5.562], [3.227, 3.52, 15.346], [5.043, 5.708, 9.804], [2.881, 2.632, 12.26], [2.361, 6.849, 12.598], [1.509, 0.13, 12.095], [8.883, 9.618, 15.658], [9.741, 2.08, 13.107], [1.708, 10.411, 6.844], [7.702, 8.119, 7.779], [9.097, 1.572, 5.472], [8.415, 1.711, 17.062], [8.554, 0.97, 12.569], [4.488, 10.1, 8.442], [6.295, 1.896, 7.584], [2.131, 5.744, 10.155], [3.796, 0.413, 18.566], [5.653, 8.899, 6.267], [4.717, 10.113, 6.832], [10.487, 3.394, 6.774], [1.692, 3.499, 11.528], [5.805, 3.539, 11.673], [4.344, 6.378, 11.107], [4.718, 5.899, 24.528], [1.155, 5.929, 20.879], [5.13, 5.934, 19.113], [6.157, 9.402, 23.002], [10.302, 2.506, 19.206], [8.78, 0.92, 18.499], [2.458, 7.466, 15.478], [7.638, 0.709, 20.381], [2.548, 7.64, 20.42], [6.952, 2.415, 17.003], [6.451, 2.329, 20.946], [9.007, 7.417, 18.724], [2.277, 5.901, 24.477], [0.907, 2.402, 22.996], [9.969, 9.401, 24.528], [5.042, 0.652, 22.71], [5.924, 3.957, 19.102], [5.054, 2.215, 18.288], [8.85, 9.458, 20.387], [10.291, 7.652, 22.714], [10.227, 4.293, 15.786], [5.044, 7.65, 22.715], [1.03, 4.137, 19.027], [10.293, 4.152, 22.712], [2.524, 0.723, 20.251], [2.277, 2.402, 24.47], [6.363, 9.406, 20.867], [8.823, 4.15, 24.105], [6.16, 2.401, 23.007], [7.556, 4.07, 20.427], [9.969, 5.901, 24.528], [7.782, 7.649, 20.416], [6.536, 6.376, 14.786], [5.043, 4.15, 22.714], [2.318, 0.649, 22.515], [6.416, 7.739, 18.855], [0.908, 5.902, 23.002], [2.277, 9.405, 24.475], [3.57, 4.149, 24.102], [7.528, 2.404, 24.484], [7.571, 4.147, 22.521], [6.253, 3.94, 13.136], [2.563, 4.201, 20.34], [10.254, 5.815, 19.308], [7.57, 0.657, 22.521], [1.01, 0.804, 18.887], [7.57, 7.651, 22.52], [4.718, 9.4, 24.526], [3.571, 0.65, 24.1], [8.935, 2.322, 20.655], [6.157, 5.9, 23.004], [6.228, 0.604, 18.875], [3.572, 7.65, 24.104], [7.527, 9.405, 24.475], [3.439, 4.918, 18.416], [2.32, 4.153, 22.516], [8.278, 4.88, 16.016], [8.822, 7.651, 24.104], [9.971, 2.4, 24.525], [10.291, 0.651, 22.71], [8.874, 5.951, 20.798], [1.252, 2.404, 20.872], [4.718, 2.399, 24.529], [1.811, 3.951, 16.0], [1.189, 9.372, 20.767], [5.043, 9.398, 19.239], [7.528, 5.902, 24.477], [0.109, 5.776, 17.191], [6.394, 5.917, 20.791], [2.32, 7.651, 22.52], [0.908, 9.401, 23.0], [8.823, 0.651, 24.105], [5.252, 10.113, 10.424], [4.424, 7.174, 13.92], [3.878, 7.671, 18.733], [3.675, 9.431, 20.669], [10.004, 9.107, 16.722], [9.2, 3.166, 11.959], [3.658, 2.524, 19.889], [8.957, 4.217, 18.993], [9.427, 9.14, 14.219], [0.714, 7.65, 13.956], [10.392, 9.364, 18.834], [1.231, 7.457, 18.846], [4.237, 2.722, 16.396], [2.877, 1.034, 11.782], [6.281, 4.346, 15.342], [8.094, 8.855, 12.29], [8.577, 0.695, 15.805], [1.769, 9.439, 13.098], [2.308, 6.154, 17.053], [3.71, 5.909, 20.699], [4.034, 4.922, 15.064], [7.644, 6.928, 16.77]]}, "structure_after_r2SCAN": {"cell_angstrom": [10.5, 10.5, 30.0], "elements": "Si O O O O O O O O O Si O Si O O Si Si Si O O O O Si O O O O O Si O O Si O O O Si Si O O O O O O O O Si O Si O O Si Si Si O Si Si Si Si O O Si O O Si O O O Si O O Si O O O Hf Hf Hf O O Hf Hf O O O O Hf O O O Hf O O Hf O O O Hf O O Hf Hf Hf O Hf O O O O Hf O Hf O O O Hf Hf O O O O Hf O Hf O Hf O O O O Hf O O O O O O O Hf O O O O Hf Hf Ce Sr O O O O O O O Ce Ce O O O Ce Sr O O Ce O O Ce", "tags": "1011111110001011000010010010010011111100010010001011111110001100110001112112111111112222111212121212212112212222211121222121221212221121112112221111111111111111111111", "positions_angstrom": [[9.88, 6.684, 10.512], [1.604, 3.578, 8.881], [8.948, 1.661, 9.864], [3.029, 2.811, 13.801], [10.279, 5.115, 10.255], [7.796, 9.812, 10.14], [9.783, 2.725, 16.977], [6.084, 4.609, 10.389], [5.536, 9.112, 11.944], [5.848, 6.997, 9.244], [1.526, 3.075, 7.348], [8.261, 9.441, 5.617], [8.258, 2.043, 11.278], [1.726, 1.472, 7.283], [7.426, 8.913, 15.283], [1.256, 4.434, 10.216], [8.939, 3.014, 6.263], [4.393, 4.19, 7.29], [9.164, 0.213, 7.74], [5.529, 4.785, 6.232], [4.255, 3.206, 11.461], [5.599, 0.946, 6.446], [9.341, 0.075, 6.123], [5.917, 5.928, 16.995], [7.541, 5.536, 7.802], [2.897, 3.779, 6.685], [0.102, 5.9, 14.397], [0.413, 10.182, 5.861], [8.28, 0.438, 9.061], [0.211, 7.716, 9.545], [4.138, 5.215, 8.523], [7.196, 8.347, 6.249], [6.641, 2.195, 11.125], [0.606, 1.314, 12.714], [0.915, 10.128, 10.63], [2.813, 6.868, 11.055], [1.3, 8.907, 9.623], [9.946, 7.282, 11.984], [1.435, 9.415, 8.101], [3.192, 10.084, 6.212], [8.231, 4.339, 5.56], [9.781, 2.909, 14.388], [5.116, 2.912, 7.986], [6.744, 0.899, 8.776], [8.316, 6.802, 10.039], [7.1, 5.345, 6.242], [7.702, 2.66, 7.287], [7.386, 6.855, 8.745], [2.713, 8.294, 10.232], [7.171, 6.848, 5.562], [3.254, 3.582, 15.26], [5.056, 5.702, 9.792], [2.907, 2.692, 12.193], [2.385, 6.864, 12.566], [1.553, 0.177, 12.057], [8.864, 9.69, 15.353], [9.75, 2.112, 13.052], [1.708, 10.411, 6.844], [7.702, 8.119, 7.779], [9.097, 1.572, 5.472], [8.447, 1.765, 16.917], [8.534, 1.023, 12.552], [4.488, 10.1, 8.442], [6.295, 1.896, 7.584], [2.139, 5.772, 10.113], [3.783, 0.473, 18.433], [5.653, 8.899, 6.267], [4.717, 10.113, 6.832], [10.487, 3.394, 6.774], [1.694, 3.557, 11.515], [5.82, 3.557, 11.624], [4.358, 6.362, 11.096], [4.716, 5.954, 24.362], [1.172, 5.989, 20.716], [5.163, 6.003, 18.939], [6.155, 9.457, 22.835], [10.324, 2.555, 19.07], [8.784, 0.96, 18.341], [2.513, 7.565, 15.393], [7.635, 0.765, 20.223], [2.552, 7.694, 20.266], [6.997, 2.485, 16.836], [6.435, 2.385, 20.742], [9.009, 7.446, 18.577], [2.275, 5.956, 24.31], [0.905, 2.456, 22.83], [9.967, 9.456, 24.361], [5.04, 0.707, 22.544], [5.965, 4.047, 18.905], [5.052, 2.265, 18.206], [8.858, 9.509, 20.205], [10.289, 7.706, 22.547], [10.241, 4.392, 15.691], [5.042, 7.705, 22.548], [1.055, 4.186, 18.884], [10.291, 4.207, 22.546], [2.497, 0.756, 20.098], [2.275, 2.457, 24.303], [6.365, 9.461, 20.696], [8.821, 4.205, 23.938], [6.158, 2.456, 22.84], [7.577, 4.129, 20.267], [9.967, 5.956, 24.361], [7.779, 7.703, 20.254], [6.618, 6.417, 14.608], [5.041, 4.205, 22.547], [2.316, 0.704, 22.348], [6.441, 7.846, 18.648], [0.906, 5.957, 22.835], [2.275, 9.46, 24.308], [3.568, 4.204, 23.936], [7.526, 2.459, 24.317], [7.569, 4.202, 22.354], [6.26, 3.939, 13.084], [2.582, 4.259, 20.196], [10.266, 5.862, 19.174], [7.568, 0.712, 22.354], [0.997, 0.832, 18.709], [7.568, 7.706, 22.354], [4.716, 9.455, 24.359], [3.569, 0.704, 23.933], [8.939, 2.363, 20.502], [6.155, 5.955, 22.837], [6.231, 0.647, 18.7], [3.57, 7.704, 23.937], [7.525, 9.46, 24.308], [3.48, 4.951, 18.267], [2.318, 4.208, 22.349], [8.308, 5.037, 15.99], [8.82, 7.706, 23.937], [9.969, 2.455, 24.358], [10.289, 0.706, 22.543], [8.882, 6.01, 20.655], [1.254, 2.439, 20.702], [4.716, 2.454, 24.362], [1.815, 4.001, 15.868], [1.179, 9.439, 20.578], [5.033, 9.455, 19.089], [7.526, 5.957, 24.31], [0.18, 5.837, 17.08], [6.402, 5.997, 20.604], [2.318, 7.706, 22.353], [0.906, 9.456, 22.834], [8.821, 0.706, 23.938], [5.318, 10.19, 10.402], [4.458, 7.254, 13.885], [3.88, 7.723, 18.563], [3.672, 9.476, 20.522], [9.718, 8.944, 16.514], [9.218, 3.19, 11.884], [3.669, 2.576, 19.765], [8.987, 4.262, 18.858], [9.641, 9.382, 13.974], [0.783, 7.757, 13.892], [10.368, 9.392, 18.66], [1.234, 7.532, 18.691], [4.253, 2.782, 16.307], [2.888, 1.108, 11.691], [6.326, 4.409, 15.302], [8.01, 8.743, 12.383], [8.617, 0.748, 15.663], [1.944, 9.499, 13.03], [2.352, 6.212, 16.938], [3.728, 5.975, 20.524], [4.045, 4.992, 14.988], [7.684, 7.116, 16.56]]}, "run_times": ["melt and quench of 2 cells with the learned potential PET-MAD, 64 runs (166 atoms): 2,033 to 5,588 s each on 4 vCPUs (AMD EPYC, Intel Xeon).", "r²SCAN relaxation, 128 runs (166 atoms): 487 to 14,001 s each on 16 vCPUs (AMD EPYC, Intel Xeon).", "HSE06 single point, 4 runs (166 atoms): 531 to 1,068 s each on 16 vCPUs (AMD EPYC, Intel Xeon)."]}